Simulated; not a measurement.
{"formula": "C17H19NO2", "space_group": "P2_1", "property": "electric field gradients and quadrupole couplings", "method": {"name": "r²SCAN+rVV10", "program": "dft", "known_error": "In our tests on 74 crystals, 83 quadrupole couplings of various elements lay typically 10% from the measured ones, and within 25% four times in five, though small ones can be far off."}, "notes": ["The gradients are for atoms at rest. Vzz is the tensor's principal value of largest size. A coupling is the size of eQVzz/h, for the isotope's tabulated quadrupole moment Q (Stone, IAEA, INDC(NDS)-0833, 2021). A site's number counts its element's sites in the structure's order.", "Our tests had no ²H, and no ¹⁴N in a molecule. Where water or a CH₃, NH₃ or NH₄ group turns, a measured coupling is an average, and can be far smaller.", "The remaining notes are on the crystal's structure and ground state.", "In a crystal of molecules, the gap in r²SCAN+rVV10 was typically 35 to 45% narrower than by G₀W₀ in our tests."], "caution": "Some of these results are doubtful; see the notes after them.", "structure": {"cell": {"a": 5.878, "b": 18.05, "c": 6.15, "beta": 95.27}, "sites": [["C", "2a", -0.0055, 0, 0.475], ["C", "2a", 0.0076, 0.0812, 0.1754], ["C", "2a", 0.0142, 0.6619, 0.1507], ["C", "2a", 0.091, 0.7422, 0.503], ["C", "2a", 0.1175, 0.609, 0.0261], ["C", "2a", 0.1338, 0.6882, 0.3417], ["C", "2a", 0.1613, 0.8522, 0.8813], ["C", "2a", 0.2773, 0.7428, 0.6563], ["C", "2a", 0.3199, 0.7838, 0.8661], ["C", "2a", 0.3401, 0.5827, 0.0898], ["C", "2a", 0.3287, 0.9154, 0.9456], ["C", "2a", 0.3541, 0.6581, 0.4063], ["C", "2a", 0.4035, 0.3355, 0.8428], ["C", "2a", 0.4378, 0.3178, 0.0885], ["C", "2a", 0.4289, 0.901, 0.1819], ["C", "2a", 0.4591, 0.6061, 0.2814], ["C", "2a", 0.4696, 0.3956, 0.1865], ["H", "2a", -0.0091, 0.0426, 0.6003], ["H", "2a", 0.0613, 0.2753, 0.4928], ["H", "2a", 0.0375, 0.8442, 1.0008], ["H", "2a", 0.1113, 0.4533, 0.486], ["H", "2a", 0.0671, 0.8633, 0.7234], ["H", "2a", 0.1558, 0.1818, 0.9032], ["H", "2a", 0.1699, 0.9825, 0.4611], ["H", "2a", 0.2273, 0.3527, 0.7967], ["H", "2a", 0.2547, 0.9705, 0.9189], ["H", "2a", 0.2942, 0.7445, 0.9968], ["H", "2a", 0.3017, 0.2843, 0.1475], ["H", "2a", 0.2945, 0.886, 0.2853], ["H", "2a", 0.3205, 0.4311, 0.149], ["H", "2a", 0.4181, 0.5441, -0.015], ["H", "2a", 0.3714, 0.0857, 0.6667], ["H", "2a", 0.4206, 0.1752, 0.3141], ["H", "2a", 0.4397, 0.2877, 0.742], ["H", "2a", 0.4823, 0.4497, 0.7472], ["H", "2a", 0.4842, 0.8953, 0.6371], ["O", "2a", 0.1073, 0.5276, 0.7298], ["O", "2a", 0.1958, 0.1021, 0.2516], ["N", "2a", 0.4344, 0.6916, 0.5962]], "relaxed_in": "r²SCAN+rVV10", "starting_structure": "a measured one from the Crystallography Open Database"}, "values": {"sites": {"C1": {"Vzz_1e21_V_per_m2": 4.81, "asymmetry": 0.03}, "C2": {"Vzz_1e21_V_per_m2": -3.53, "asymmetry": 0.86}, "C3": {"Vzz_1e21_V_per_m2": 2.8, "asymmetry": 0.01}, "C4": {"Vzz_1e21_V_per_m2": 0.78, "asymmetry": 0.76}, "C5": {"Vzz_1e21_V_per_m2": -1.42, "asymmetry": 0.92}, "C6": {"Vzz_1e21_V_per_m2": 2.08, "asymmetry": 0.24}, "C7": {"Vzz_1e21_V_per_m2": 0.76, "asymmetry": 0.77}, "C8": {"Vzz_1e21_V_per_m2": -2.75, "asymmetry": 0.19}, "C9": {"Vzz_1e21_V_per_m2": -0.82, "asymmetry": 0.58}, "C10": {"Vzz_1e21_V_per_m2": 2.83, "asymmetry": 0.22}, "C11": {"Vzz_1e21_V_per_m2": 0.36, "asymmetry": 0.91}, "C12": {"Vzz_1e21_V_per_m2": -2.62, "asymmetry": 0.38}, "C13": {"Vzz_1e21_V_per_m2": -0.62, "asymmetry": 0.85}, "C14": {"Vzz_1e21_V_per_m2": -0.44, "asymmetry": 0.83}, "C15": {"Vzz_1e21_V_per_m2": -0.66, "asymmetry": 0.92}, "C16": {"Vzz_1e21_V_per_m2": 2.37, "asymmetry": 0.29}, "C17": {"Vzz_1e21_V_per_m2": -0.44, "asymmetry": 0.97}, "H1": {"Vzz_1e21_V_per_m2": 2.71, "asymmetry": 0.09, "isotope": "2H", "quadrupole_coupling_size_MHz": 0.187, "highest_NQR_line_MHz": 0.144}, "H2": {"Vzz_1e21_V_per_m2": 3.04, "asymmetry": 0.08, "isotope": "2H", "quadrupole_coupling_size_MHz": 0.21, "highest_NQR_line_MHz": 0.162}, "H3": {"Vzz_1e21_V_per_m2": 2.82, "asymmetry": 0.0, "isotope": "2H", "quadrupole_coupling_size_MHz": 0.195, "highest_NQR_line_MHz": 0.146}, "H4": {"Vzz_1e21_V_per_m2": 2.8, "asymmetry": 0.09, "isotope": "2H", "quadrupole_coupling_size_MHz": 0.194, "highest_NQR_line_MHz": 0.15}, "H5": {"Vzz_1e21_V_per_m2": 2.8, "asymmetry": 0.02, "isotope": "2H", "quadrupole_coupling_size_MHz": 0.194, "highest_NQR_line_MHz": 0.146}, "H6": {"Vzz_1e21_V_per_m2": 2.88, "asymmetry": 0.05, "isotope": "2H", "quadrupole_coupling_size_MHz": 0.199, "highest_NQR_line_MHz": 0.152}, "H7": {"Vzz_1e21_V_per_m2": 2.75, "asymmetry": 0.09, "isotope": "2H", "quadrupole_coupling_size_MHz": 0.19, "highest_NQR_line_MHz": 0.147}, "H8": {"Vzz_1e21_V_per_m2": 2.78, "asymmetry": 0.02, "isotope": "2H", "quadrupole_coupling_size_MHz": 0.192, "highest_NQR_line_MHz": 0.145}, "H9": {"Vzz_1e21_V_per_m2": 2.79, "asymmetry": 0.01, "isotope": "2H", "quadrupole_coupling_size_MHz": 0.193, "highest_NQR_line_MHz": 0.145}, "H10": {"Vzz_1e21_V_per_m2": 2.67, "asymmetry": 0.02, "isotope": "2H", "quadrupole_coupling_size_MHz": 0.185, "highest_NQR_line_MHz": 0.14}, "H11": {"Vzz_1e21_V_per_m2": 2.78, "asymmetry": 0.02, "isotope": "2H", "quadrupole_coupling_size_MHz": 0.192, "highest_NQR_line_MHz": 0.145}, "H12": {"Vzz_1e21_V_per_m2": 2.76, "asymmetry": 0.01, "isotope": "2H", "quadrupole_coupling_size_MHz": 0.191, "highest_NQR_line_MHz": 0.144}, "H13": {"Vzz_1e21_V_per_m2": 2.77, "asymmetry": 0.02, "isotope": "2H", "quadrupole_coupling_size_MHz": 0.191, "highest_NQR_line_MHz": 0.144}, "H14": {"Vzz_1e21_V_per_m2": 2.93, "asymmetry": 0.06, "isotope": "2H", "quadrupole_coupling_size_MHz": 0.203, "highest_NQR_line_MHz": 0.155}, "H15": {"Vzz_1e21_V_per_m2": 2.9, "asymmetry": 0.06, "isotope": "2H", "quadrupole_coupling_size_MHz": 0.201, "highest_NQR_line_MHz": 0.153}, "H16": {"Vzz_1e21_V_per_m2": 3.24, "asymmetry": 0.16, "isotope": "2H", "quadrupole_coupling_size_MHz": 0.224, "highest_NQR_line_MHz": 0.177}, "H17": {"Vzz_1e21_V_per_m2": 2.76, "asymmetry": 0.01, "isotope": "2H", "quadrupole_coupling_size_MHz": 0.19, "highest_NQR_line_MHz": 0.143}, "H18": {"Vzz_1e21_V_per_m2": 2.74, "asymmetry": 0.01, "isotope": "2H", "quadrupole_coupling_size_MHz": 0.19, "highest_NQR_line_MHz": 0.143}, "H19": {"Vzz_1e21_V_per_m2": 2.77, "asymmetry": 0.02, "isotope": "2H", "quadrupole_coupling_size_MHz": 0.192, "highest_NQR_line_MHz": 0.145}, "O1": {"Vzz_1e21_V_per_m2": 16.0, "asymmetry": 0.37, "isotope": "17O", "quadrupole_coupling_size_MHz": 9.93, "highest_NQR_line_MHz": 2.91}, "O2": {"Vzz_1e21_V_per_m2": -14.0, "asymmetry": 0.2, "isotope": "17O", "quadrupole_coupling_size_MHz": 8.65, "highest_NQR_line_MHz": 2.57}, "N": {"Vzz_1e21_V_per_m2": -5.85, "asymmetry": 0.29, "Vzz_axis": "at 89° to the line to its nearest atom, an H", "isotope": "14N", "quadrupole_coupling_size_MHz": 2.89, "highest_NQR_line_MHz": 2.38}}}, "ground_state": {"method": "r²SCAN+rVV10", "program": "dft", "energy_above_hull_meV_per_atom": 139, "magnetic_order": "none"}, "notes_on_the_results": {"notes": ["By Löwdin's projections, N's p orbital along the axis of Vzz holds 1.55 electrons, and the two across it 1.24 each on average. These counts move charge from anions to cations, so they compare only between sites with like neighbours, and to about 0.03 electron. In our tests such counts followed large changes of a gradient, but not always those of about 10%.", "Where the asymmetry is near 1, Vzz's sign and axis say little."]}, "run_times": {"this_property": ["r²SCAN+rVV10 single point with electric field gradients (78 atoms, 72 k-points): 26 s on 16 vCPUs (AMD EPYC).", "r²SCAN+rVV10 single point (78 atoms, 72 k-points): 56 s on 16 vCPUs (AMD EPYC).", "Together these used 22 vCPU-minutes."]}}